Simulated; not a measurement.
{"formula": "C13H8Br2O", "space_group": "Ccc2", "property": "orbital make-up of the electronic states", "method": {"name": "r²SCAN+rVV10, with Löwdin's projections of the states", "program": "our DFT code", "known_error": "In our tests on 61 crystals, our DFT code and VASP agreed within 0.05 eV on a centre and 1 point on a share nine times in ten, but another choice of orbitals often changes a share by 10 to 60% of itself, and typically moves a centre by 0.1 eV, or by 0.3 for an early metal's d and 0.7 for a metal's p."}, "notes": ["Our DFT code projects the states on free atoms' orbitals, made orthogonal by Löwdin's method, and our own script averages over energy, so counts and shares are approximate.", "A shell's centre is the mean energy of the middle 80% of its filled states, over all its element's atoms, and its marks are the means around their 10% and 90% points. Its count includes its share of the bonds, so a formally empty shell has one too.", "What a shell has below the lowest energy that is counted, as in the 2s bands of N, O and F, is left out, so its count can be short.", "Energies are from the valence-band top, and states are counted down to −12 eV. A shell may have gaps between its marks, so its centre is a mean and needn't be a level. Weight in a distant band can pull a mark far out, and the centre too.", "The shares of the highest filled and the lowest empty state are means over any states that are degenerate with them. Those within 0.3 eV can differ, since a flatter band nearby can outweigh that state.", "The rest of the states lies in shells that aren't named, such as most elements' outer s, or in no orbital, as between the atoms.", "These states are calculated without spin–orbit coupling, which would split Br 4p.", "The remaining notes are on the crystal's structure and ground state.", "In a crystal of molecules, the gap in r²SCAN+rVV10 was typically 35 to 45% narrower than by G₀W₀ in our tests."], "structure": {"cell": {"a": 7.034, "b": 26.557, "c": 5.964}, "sites": [["C", "4c", 0.25, 0.25, 0], ["C", "8d", 0.1663, 0.1486, 0.4367], ["C", "8d", 0.1762, 0.1956, 0.3367], ["C", "8d", 0.1778, 0.3413, 0.0099], ["C", "8d", 0.1859, 0.3885, 0.1079], ["C", "8d", 0.2354, 0.1071, 0.3213], ["C", "8d", 0.2464, 0.2987, 0.1226], ["H", "8d", 0.1049, 0.1444, 0.602], ["H", "8d", 0.1184, 0.3367, 0.8434], ["H", "8d", 0.1199, 0.2276, 0.4266], ["H", "8d", 0.1324, 0.4214, 0.0206], ["O", "4c", 0.25, 0.25, 0.7941], ["Br", "8d", 0.2213, 0.0433, 0.4631]], "relaxed_in": "r²SCAN+rVV10", "starting_structure": "a measured one from the Crystallography Open Database"}, "values": {"filled_shells": {"C 2p": {"electrons_per_atom": 2.8, "centre_eV": -4.46, "lower_mark_eV": -9.2, "upper_mark_eV": -0.7}, "H 1s": {"electrons_per_atom": 0.7, "centre_eV": -5.47, "lower_mark_eV": -9.6, "upper_mark_eV": -2.8}, "O 2p": {"electrons_per_atom": 4.6, "centre_eV": -2.83, "lower_mark_eV": -6.2, "upper_mark_eV": -0.1}, "Br 4p": {"electrons_per_atom": 5.0, "centre_eV": -1.93, "lower_mark_eV": -5.1, "upper_mark_eV": -0.4}}, "shares_within_0.3_eV_of_the_valence_band_top_percent": {"C 2p": 43, "O 2p": 31, "Br 4p": 24, "the rest": 2}, "shares_within_0.3_eV_of_the_conduction_band_bottom_percent": {"C 2p": 74, "O 2p": 18, "Br 4p": 3, "the rest": 4}, "shares_of_the_highest_filled_state_percent": {"C 2p": 47, "O 2p": 27, "Br 4p": 24, "the rest": 1}, "shares_of_the_lowest_empty_state_percent": {"C 2p": 74, "O 2p": 19, "Br 4p": 3, "H 1s": 1, "the rest": 4}}, "ground_state": {"method": "r²SCAN+rVV10", "program": "our DFT code", "energy_above_hull_meV_per_atom": 218, "magnetic_order": "none"}, "run_times": {"this_property": ["Our DFT code, r²SCAN+rVV10 single point with density of states (48 atoms, 80 k-points, 640-point k-mesh for the density of states): 1.9 min on 16 vCPUs (AMD EPYC)."]}}